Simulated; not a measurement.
{"material": "amorphous Nb₀.₉B₀.₁O₁.₇₅N₀.₄₄ on GaN", "family": "amorphous insulators on GaN and silicon carbide", "design": {"channel": "GaN", "host": "Nb", "guest": "B", "share": 0.1, "nitrogen": 0.2}, "what": "one periodic stack of amorphous Nb₀.₉B₀.₁O₁.₇₅N₀.₄₄ and GaN(0001), with two interfaces", "formula": "Ga120Nb31B3H18N136O67", "method": "Quenched from the melt with the learned potential PET-MAD, and partly relaxed in r²SCAN with the channel's inner planes held. The barriers use this stack's line-up, HSE06 edges for the channel, and dielectric-dependent PBE0 edges for the vibrating glass. The channel is two mirrored halves, whose backs are capped with hydrogen and face each other across a gap.", "check_against_measurements": {"summary": "Barriers for holes were compared with 18 photoemission values from three groups, mostly of simple oxides on GaN. A change of insulator within one group's values was 0.63 eV off, against 1.03 eV for predicting no change, but among the metal oxides alone it was hardly better than predicting no change. Barriers for electrons failed the same check (1.6 eV off, no better than no change), and oxynitrides, the interface's own dipole and the other properties are unchecked.", "properties": {"barrier for holes": {"bar": "missed, with an error in a change of 0.63 eV, where 0.5 was allowed and predicting no change gives 1.03", "least_change_taken_as_resolved": "0.65 eV"}}, "failed": {"barrier for electrons": "an error in a change of 1.63 eV, against a bar of 0.50 and 1.60 for predicting no change"}}, "known_limit": "Against 12 measured cases on GaN and SiC, ten of this method's conduction edges were within about 0.8 eV, as often high as low. MgO's was about 3 eV too low, and that of an oxide of Al and Ti 1.5 eV too high. So a change in the barrier for electrons between insulators was no better than predicting none.", "caveats": ["By our own rule, a cell is partly crystallised if its cations' strongest Bragg peak is over half a perfect crystal's. Glassy ones have 0.15 to 0.4 of it, and some lie between.", "The hybrid's gaps of these glasses can miss those of real films by about 2 eV either way. Silica's is 9.9 eV against a measured 8.9 (Afanas'ev and Stesmans, 2000), and MgO's barriers on GaN are 2.3 eV for holes and 0.1 for electrons, against a measured 1.2 and 2.8 (Supardan and colleagues, 2019)."], "quench_ps": 13.8, "partly_crystallised": false, "strongest_bragg_peak_of_the_cations": 0.256, "barriers_ev": {"electrons": 0.677, "holes": 0.158}, "r2scan_gap_at_one_k_point_ev": 2.208, "largest_force_left_ev_angstrom": 0.026, "structure_from_learned_potential": {"lattice_angstrom": [[9.567, 5.524, 0.0], [-9.567, 5.524, 0.0], [0.0, 0.0, 51.189]], "sites_fractional": [["Ga", 0.0026, 0.5019, 0.547], ["Ga", 0.1657, 0.8322, 0.549], ["Ga", 0.9981, 0.9967, 0.5476], ["Ga", 0.1679, 0.3353, 0.547], ["Ga", 0.3346, 0.6685, 0.548], ["Ga", 0.3342, 0.164, 0.5485], ["Ga", 0.4994, 0.5006, 0.5474], ["Ga", 0.6696, 0.8369, 0.5481], ["Ga", 0.4985, 0.9955, 0.5457], ["Ga", 0.6665, 0.3294, 0.5482], ["Ga", 0.8321, 0.665, 0.5469], ["Ga", 0.837, 0.1646, 0.5485], ["N", 0.1686, 0.6689, 0.535], ["N", 0.3308, 0.9971, 0.5352], ["N", 0.1676, 0.1655, 0.5367], ["N", 0.3337, 0.5019, 0.5348], ["N", 0.5013, 0.8308, 0.5346], ["N", 0.5006, 0.3326, 0.5361], ["N", 0.6664, 0.6679, 0.5359], ["N", 0.8355, 0.0006, 0.5348], ["N", 0.6695, 0.1642, 0.5358], ["N", 0.8314, 0.4969, 0.5359], ["N", 0.0002, 0.8315, 0.5351], ["N", 0.9996, 0.3325, 0.5351], ["Ga", 0.1674, 0.6675, 0.4973], ["Ga", 0.3322, 0.9991, 0.4973], ["Ga", 0.1669, 0.1664, 0.4977], ["Ga", 0.3333, 0.5007, 0.4971], ["Ga", 0.5001, 0.8324, 0.497], ["Ga", 0.5, 0.3331, 0.4976], ["Ga", 0.6665, 0.6672, 0.4974], ["Ga", 0.8335, 0.0003, 0.4971], ["Ga", 0.6678, 0.1665, 0.4974], ["Ga", 0.833, 0.4993, 0.4974], ["Ga", 0.0006, 0.8333, 0.4973], ["Ga", 0.9997, 0.3329, 0.4972], ["N", 0.0, 0.5, 0.4849], ["N", 0.1667, 0.8333, 0.4849], ["N", 0.0, 0.0, 0.4849], ["N", 0.1667, 0.3333, 0.4849], ["N", 0.3333, 0.6667, 0.4849], ["N", 0.3333, 0.1667, 0.4849], ["N", 0.5, 0.5, 0.4849], ["N", 0.6667, 0.8333, 0.4849], ["N", 0.5, 0.0, 0.4849], ["N", 0.6667, 0.3333, 0.4849], ["N", 0.8333, 0.6667, 0.4849], ["N", 0.8333, 0.1667, 0.4849], ["Ga", 0.0, 0.5, 0.4466], ["Ga", 0.1667, 0.8333, 0.4466], ["Ga", 0.0, 0.0, 0.4466], ["Ga", 0.1667, 0.3333, 0.4466], ["Ga", 0.3333, 0.6667, 0.4466], ["Ga", 0.3333, 0.1667, 0.4466], ["Ga", 0.5, 0.5, 0.4466], ["Ga", 0.6667, 0.8333, 0.4466], ["Ga", 0.5, 0.0, 0.4466], ["Ga", 0.6667, 0.3333, 0.4466], ["Ga", 0.8333, 0.6667, 0.4466], ["Ga", 0.8333, 0.1667, 0.4466], ["N", 0.1667, 0.6667, 0.4341], ["N", 0.3333, 1.0, 0.4341], ["N", 0.1667, 0.1667, 0.4341], ["N", 0.3333, 0.5, 0.4341], ["N", 0.5, 0.8333, 0.4341], ["N", 0.5, 0.3333, 0.4341], ["N", 0.6667, 0.6667, 0.4341], ["N", 0.8333, 1.0, 0.4341], ["N", 0.6667, 0.1667, 0.4341], ["N", 0.8333, 0.5, 0.4341], ["N", 0.0, 0.8333, 0.4341], ["N", 1.0, 0.3333, 0.4341], ["Ga", 0.1667, 0.6667, 0.3959], ["Ga", 0.3333, 1.0, 0.3959], ["Ga", 0.1667, 0.1667, 0.3959], ["Ga", 0.3333, 0.5, 0.3959], ["Ga", 0.5, 0.8333, 0.3959], ["Ga", 0.5, 0.3333, 0.3959], ["Ga", 0.6667, 0.6667, 0.3959], ["Ga", 0.8333, 1.0, 0.3959], ["Ga", 0.6667, 0.1667, 0.3959], ["Ga", 0.8333, 0.5, 0.3959], ["Ga", 0.0, 0.8333, 0.3959], ["Ga", 1.0, 0.3333, 0.3959], ["N", 0.0, 0.5, 0.3834], ["N", 0.1667, 0.8333, 0.3834], ["N", 0.0, 0.0, 0.3834], ["N", 0.1667, 0.3333, 0.3834], ["N", 0.3333, 0.6667, 0.3834], ["N", 0.3333, 0.1667, 0.3834], ["N", 0.5, 0.5, 0.3834], ["N", 0.6667, 0.8333, 0.3834], ["N", 0.5, 0.0, 0.3834], ["N", 0.6667, 0.3333, 0.3834], ["N", 0.8333, 0.6667, 0.3834], ["N", 0.8333, 0.1667, 0.3834], ["Ga", 0.0, 0.5, 0.3452], ["Ga", 0.1667, 0.8333, 0.3452], ["Ga", 0.0, 0.0, 0.3452], ["Ga", 0.1667, 0.3333, 0.3452], ["Ga", 0.3333, 0.6667, 0.3452], ["Ga", 0.3333, 0.1667, 0.3452], ["Ga", 0.5, 0.5, 0.3452], ["Ga", 0.6667, 0.8333, 0.3452], ["Ga", 0.5, 0.0, 0.3452], ["Ga", 0.6667, 0.3333, 0.3452], ["Ga", 0.8333, 0.6667, 0.3452], ["Ga", 0.8333, 0.1667, 0.3452], ["N", 0.1667, 0.6667, 0.3327], ["N", 0.3333, 1.0, 0.3327], ["N", 0.1667, 0.1667, 0.3327], ["N", 0.3333, 0.5, 0.3327], ["N", 0.5, 0.8333, 0.3327], ["N", 0.5, 0.3333, 0.3327], ["N", 0.6667, 0.6667, 0.3327], ["N", 0.8333, 1.0, 0.3327], ["N", 0.6667, 0.1667, 0.3327], ["N", 0.8333, 0.5, 0.3327], ["N", 0.0, 0.8333, 0.3327], ["N", 1.0, 0.3333, 0.3327], ["H", 0.3333, 1.0, 0.3127], ["H", 0.1667, 0.1667, 0.3127], ["H", 0.3333, 0.5, 0.3127], ["H", 0.5, 0.8333, 0.3127], ["H", 0.6667, 0.6667, 0.3127], ["H", 0.6667, 0.1667, 0.3127], ["H", 0.8333, 0.5, 0.3127], ["H", 0.0, 0.8333, 0.3127], ["H", 1.0, 0.3333, 0.3127], ["Ga", 0.0026, 0.5007, 0.0009], ["Ga", 0.1675, 0.8329, 0.0007], ["Ga", 0.0018, 0.0016, 0.9984], ["Ga", 0.1698, 0.3323, 0.9997], ["Ga", 0.3361, 0.6693, 0.001], ["Ga", 0.3302, 0.1624, 0.0015], ["Ga", 0.4967, 0.5, 0.9997], ["Ga", 0.6716, 0.838, 0.0005], ["Ga", 0.5005, 0.9988, 0.0022], ["Ga", 0.6618, 0.3351, 0.9977], ["Ga", 0.8376, 0.6696, 0.9982], ["Ga", 0.8351, 0.1705, 0.0009], ["N", 0.1693, 0.6678, 0.013], ["N", 0.333, 0.998, 0.0138], ["N", 0.1657, 0.1647, 0.0132], ["N", 0.3328, 0.5011, 0.0128], ["N", 0.5044, 0.8344, 0.0134], ["N", 0.4971, 0.3333, 0.012], ["N", 0.6694, 0.6673, 0.0113], ["N", 0.8356, 0.0027, 0.0126], ["N", 0.6668, 0.1717, 0.0116], ["N", 0.8314, 0.4989, 0.011], ["N", 0.0007, 0.8346, 0.0119], ["N", 0.0038, 0.335, 0.0123], ["Ga", 0.1674, 0.6671, 0.051], ["Ga", 0.3328, 0.9995, 0.0514], ["Ga", 0.166, 0.166, 0.0508], ["Ga", 0.3331, 0.4997, 0.0507], ["Ga", 0.5008, 0.8332, 0.0512], ["Ga", 0.4999, 0.3334, 0.0505], ["Ga", 0.6675, 0.6668, 0.0502], ["Ga", 0.8341, 0.0002, 0.0506], ["Ga", 0.667, 0.1682, 0.0505], ["Ga", 0.8326, 0.4999, 0.05], ["Ga", 0.9999, 0.8339, 0.0503], ["Ga", 0.0012, 0.3337, 0.0507], ["N", 0.0, 0.5, 0.0632], ["N", 0.1667, 0.8333, 0.0632], ["N", 0.0, 0.0, 0.0632], ["N", 0.1667, 0.3333, 0.0632], ["N", 0.3333, 0.6667, 0.0632], ["N", 0.3333, 0.1667, 0.0632], ["N", 0.5, 0.5, 0.0632], ["N", 0.6667, 0.8333, 0.0632], ["N", 0.5, 0.0, 0.0632], ["N", 0.6667, 0.3333, 0.0632], ["N", 0.8333, 0.6667, 0.0632], ["N", 0.8333, 0.1667, 0.0632], ["Ga", 0.0, 0.5, 0.1015], ["Ga", 0.1667, 0.8333, 0.1015], ["Ga", 0.0, 0.0, 0.1015], ["Ga", 0.1667, 0.3333, 0.1015], ["Ga", 0.3333, 0.6667, 0.1015], ["Ga", 0.3333, 0.1667, 0.1015], ["Ga", 0.5, 0.5, 0.1015], ["Ga", 0.6667, 0.8333, 0.1015], ["Ga", 0.5, 0.0, 0.1015], ["Ga", 0.6667, 0.3333, 0.1015], ["Ga", 0.8333, 0.6667, 0.1015], ["Ga", 0.8333, 0.1667, 0.1015], ["N", 0.1667, 0.6667, 0.114], ["N", 0.3333, 1.0, 0.114], ["N", 0.1667, 0.1667, 0.114], ["N", 0.3333, 0.5, 0.114], ["N", 0.5, 0.8333, 0.114], ["N", 0.5, 0.3333, 0.114], ["N", 0.6667, 0.6667, 0.114], ["N", 0.8333, 1.0, 0.114], ["N", 0.6667, 0.1667, 0.114], ["N", 0.8333, 0.5, 0.114], ["N", 0.0, 0.8333, 0.114], ["N", 1.0, 0.3333, 0.114], ["Ga", 0.1667, 0.6667, 0.1522], ["Ga", 0.3333, 1.0, 0.1522], ["Ga", 0.1667, 0.1667, 0.1522], ["Ga", 0.3333, 0.5, 0.1522], ["Ga", 0.5, 0.8333, 0.1522], ["Ga", 0.5, 0.3333, 0.1522], ["Ga", 0.6667, 0.6667, 0.1522], ["Ga", 0.8333, 1.0, 0.1522], ["Ga", 0.6667, 0.1667, 0.1522], ["Ga", 0.8333, 0.5, 0.1522], ["Ga", 0.0, 0.8333, 0.1522], ["Ga", 1.0, 0.3333, 0.1522], ["N", 0.0, 0.5, 0.1647], ["N", 0.1667, 0.8333, 0.1647], ["N", 0.0, 0.0, 0.1647], ["N", 0.1667, 0.3333, 0.1647], ["N", 0.3333, 0.6667, 0.1647], ["N", 0.3333, 0.1667, 0.1647], ["N", 0.5, 0.5, 0.1647], ["N", 0.6667, 0.8333, 0.1647], ["N", 0.5, 0.0, 0.1647], ["N", 0.6667, 0.3333, 0.1647], ["N", 0.8333, 0.6667, 0.1647], ["N", 0.8333, 0.1667, 0.1647], ["Ga", 0.0, 0.5, 0.2029], ["Ga", 0.1667, 0.8333, 0.2029], ["Ga", 0.0, 0.0, 0.2029], ["Ga", 0.1667, 0.3333, 0.2029], ["Ga", 0.3333, 0.6667, 0.2029], ["Ga", 0.3333, 0.1667, 0.2029], ["Ga", 0.5, 0.5, 0.2029], ["Ga", 0.6667, 0.8333, 0.2029], ["Ga", 0.5, 0.0, 0.2029], ["Ga", 0.6667, 0.3333, 0.2029], ["Ga", 0.8333, 0.6667, 0.2029], ["Ga", 0.8333, 0.1667, 0.2029], ["N", 0.1667, 0.6667, 0.2155], ["N", 0.3333, 1.0, 0.2155], ["N", 0.1667, 0.1667, 0.2155], ["N", 0.3333, 0.5, 0.2155], ["N", 0.5, 0.8333, 0.2155], ["N", 0.5, 0.3333, 0.2155], ["N", 0.6667, 0.6667, 0.2155], ["N", 0.8333, 1.0, 0.2155], ["N", 0.6667, 0.1667, 0.2155], ["N", 0.8333, 0.5, 0.2155], ["N", 0.0, 0.8333, 0.2155], ["N", 1.0, 0.3333, 0.2155], ["H", 0.3333, 1.0, 0.2354], ["H", 0.1667, 0.1667, 0.2354], ["H", 0.3333, 0.5, 0.2354], ["H", 0.5, 0.8333, 0.2354], ["H", 0.6667, 0.6667, 0.2354], ["H", 0.6667, 0.1667, 0.2354], ["H", 0.8333, 0.5, 0.2354], ["H", 0.0, 0.8333, 0.2354], ["H", 1.0, 0.3333, 0.2354], ["O", 0.3535, 0.1433, 0.5842], ["Nb", 0.5856, 0.3055, 0.6689], ["O", 0.1937, 0.7982, 0.7194], ["O", 0.647, 0.2872, 0.584], ["O", 0.8843, 0.6975, 0.7991], ["N", 0.8311, 0.3933, 0.7974], ["O", 0.8754, 0.169, 0.585], ["Nb", 0.3518, 0.0007, 0.9452], ["N", 0.1592, 0.485, 0.6252], ["Nb", 0.9693, 0.7781, 0.6052], ["N", 0.5014, 0.8225, 0.6764], ["N", 0.2475, 0.84, 0.9172], ["Nb", 0.1629, 0.1731, 0.9407], ["O", 0.2448, 0.7892, 0.7752], ["N", 0.9991, 0.0217, 0.9616], ["N", 0.7152, 0.4931, 0.6532], ["O", 0.0125, 0.2454, 0.7208], ["Nb", 0.5198, 0.6859, 0.9473], ["O", 0.1405, 0.8883, 0.8234], ["Nb", 0.0797, 0.7919, 0.7913], ["O", 0.4913, 0.2378, 0.6344], ["O", 0.9781, 0.6489, 0.7531], ["O", 0.9708, 0.9638, 0.5833], ["B", 0.6043, 0.0761, 0.7426], ["O", 0.4824, 0.1438, 0.87], ["Nb", 0.194, 0.4001, 0.7112], ["O", 0.6436, 0.4555, 0.8078], ["O", 0.6782, 0.8483, 0.9628], ["O", 0.4855, 0.9821, 0.5819], ["O", 0.8827, 0.6823, 0.9624], ["N", 0.0208, 0.5033, 0.5837], ["Nb", 0.8327, 0.5321, 0.82], ["O", 0.9968, 0.1813, 0.6285], ["O", 0.136, 0.9342, 0.766], ["O", 0.7021, 0.1005, 0.7235], ["O", 0.4742, 0.9622, 0.7408], ["O", 0.9677, 0.614, 0.6888], ["O", 0.1737, 0.2369, 0.6831], ["O", 0.6969, 0.6384, 0.9316], ["O", 0.0608, 0.6348, 0.8174], ["O", 0.5321, 0.1051, 0.6747], ["Nb", 0.3641, 0.6738, 0.658], ["Nb", 0.0743, 0.6571, 0.9398], ["O", 0.4741, 0.982, 0.9665], ["O", 0.8278, 0.6651, 0.5834], ["O", 0.7915, 0.0981, 0.6759], ["Nb", 0.1012, 0.7441, 0.8506], ["N", 0.917, 0.6218, 0.8597], ["B", 0.1938, 0.9236, 0.903], ["O", 0.2272, 0.6827, 0.8654], ["O", 0.7123, 0.0085, 0.9156], ["O", 0.2825, 0.7609, 0.6362], ["O", 0.3766, 0.6884, 0.9651], ["O", 0.3214, 0.3862, 0.7329], ["Nb", 0.5305, 0.8578, 0.6046], ["Nb", 0.2825, 0.9121, 0.7471], ["O", 0.4651, 0.666, 0.6274], ["O", 0.4423, 0.6684, 0.913], ["Nb", 0.856, 0.2406, 0.705], ["Nb", 0.5005, 0.1547, 0.6034], ["O", 0.6251, 0.3497, 0.9613], ["Nb", 0.6125, 0.0034, 0.6627], ["O", 0.1509, 0.8887, 0.8781], ["O", 0.6297, 0.4409, 0.8996], ["O", 0.9188, 0.8872, 0.6283], ["N", 0.9016, 0.6113, 0.9192], ["O", 0.3098, 0.1212, 0.9653], ["N", 0.1359, 0.8084, 0.5866], ["Nb", 0.6478, 0.3125, 0.7854], ["O", 0.7312, 0.3837, 0.8514], ["Nb", 0.8815, 0.5053, 0.6577], ["O", 0.1788, 0.3572, 0.583], ["O", 0.0293, 0.526, 0.9653], ["O", 0.1803, 0.8253, 0.9641], ["N", 0.3437, 0.6899, 0.5859], ["O", 0.472, 0.8987, 0.8877], ["O", 0.1674, 0.5375, 0.7263], ["N", 0.6791, 0.8803, 0.5845], ["O", 0.1502, 0.5798, 0.9171], ["Nb", 0.4398, 0.3034, 0.7309], ["O", 0.1984, 0.0249, 0.9188], ["O", 0.5006, 0.104, 0.9211], ["O", 0.5409, 0.0221, 0.6263], ["O", 0.4717, 0.4947, 0.583], ["O", 0.8385, 0.1766, 0.9647], ["Nb", 0.177, 0.666, 0.6048], ["N", 0.2847, 0.5053, 0.678], ["Nb", 0.8644, 0.0589, 0.9432], ["Nb", 0.1414, 0.3196, 0.6562], ["O", 0.3468, 0.1146, 0.7363], ["O", 0.773, 0.2964, 0.8982], ["O", 0.0172, 0.357, 0.6762], ["O", 0.8852, 0.4006, 0.7238], ["O", 0.5364, 0.1635, 0.8101], ["Nb", 0.5485, 0.4173, 0.937], ["N", 0.4932, 0.5169, 0.9623], ["O", 0.8646, 0.3619, 0.6296], ["O", 0.6388, 0.1722, 0.7615], ["O", 0.5845, 0.3833, 0.7547], ["N", 0.0172, 0.1705, 0.9216], ["Nb", 0.8662, 0.0046, 0.6106], ["O", 0.6893, 0.0983, 0.8599], ["O", 0.7698, 0.3313, 0.6794], ["N", 0.5016, 0.3406, 0.6963], ["O", 0.1969, 0.3131, 0.9649], ["O", 0.3066, 0.3564, 0.6322], ["B", 0.8229, 0.6494, 0.9381], ["Nb", 0.9846, 0.3518, 0.6061], ["Nb", 0.3171, 0.7275, 0.8978], ["O", 0.6993, 0.9361, 0.6317], ["Nb", 0.0262, 0.5976, 0.7241], ["O", 0.9947, 0.6585, 0.6287], ["Nb", 0.6236, 0.0828, 0.897], ["Nb", 0.3333, 0.4789, 0.6057], ["O", 0.3711, 0.3053, 0.9261], ["Nb", 0.7997, 0.472, 0.8895], ["Nb", 0.6052, 0.1919, 0.845]]}, "structure_after_r2scan": {"lattice_angstrom": [[9.567, 5.524, 0.0], [-9.567, 5.524, 0.0], [0.0, 0.0, 51.189]], "sites_fractional": [["Ga", 0.002, 0.5019, 0.5476], ["Ga", 0.1647, 0.8323, 0.5495], ["Ga", 0.998, 0.9967, 0.548], ["Ga", 0.1671, 0.3353, 0.5477], ["Ga", 0.3341, 0.6688, 0.5485], ["Ga", 0.3339, 0.1637, 0.5487], ["Ga", 0.4983, 0.5, 0.5478], ["Ga", 0.6694, 0.8368, 0.5483], ["Ga", 0.4982, 0.9958, 0.5457], ["Ga", 0.6657, 0.3289, 0.5486], ["Ga", 0.8311, 0.6647, 0.5472], ["Ga", 0.8367, 0.1652, 0.5488], ["N", 0.1682, 0.6691, 0.5354], ["N", 0.3303, 0.9971, 0.5353], ["N", 0.1674, 0.166, 0.5369], ["N", 0.3329, 0.5017, 0.5352], ["N", 0.5012, 0.8309, 0.5348], ["N", 0.5003, 0.3326, 0.5363], ["N", 0.6654, 0.6674, 0.536], ["N", 0.8354, 0.001, 0.5351], ["N", 0.6692, 0.1645, 0.5358], ["N", 0.8307, 0.4969, 0.5361], ["N", 0.9992, 0.8314, 0.5354], ["N", 0.9995, 0.3329, 0.5354], ["Ga", 0.1674, 0.6677, 0.4976], ["Ga", 0.332, 0.9991, 0.4974], ["Ga", 0.1668, 0.1666, 0.4979], ["Ga", 0.3331, 0.5007, 0.4974], ["Ga", 0.5, 0.8323, 0.4971], ["Ga", 0.5, 0.3332, 0.4978], ["Ga", 0.6663, 0.6671, 0.4976], ["Ga", 0.8335, 0.0004, 0.4973], ["Ga", 0.6678, 0.1667, 0.4975], ["Ga", 0.833, 0.4994, 0.4976], ["Ga", 0.0006, 0.8333, 0.4975], ["Ga", 0.9998, 0.3331, 0.4974], ["N", 0.0, 0.5, 0.4849], ["N", 0.1667, 0.8333, 0.4849], ["N", 0.0, 0.0, 0.4849], ["N", 0.1667, 0.3333, 0.4849], ["N", 0.3333, 0.6667, 0.4849], ["N", 0.3333, 0.1667, 0.4849], ["N", 0.5, 0.5, 0.4849], ["N", 0.6667, 0.8333, 0.4849], ["N", 0.5, 0.0, 0.4849], ["N", 0.6667, 0.3333, 0.4849], ["N", 0.8333, 0.6667, 0.4849], ["N", 0.8333, 0.1667, 0.4849], ["Ga", 0.0, 0.5, 0.4466], ["Ga", 0.1667, 0.8333, 0.4466], ["Ga", 0.0, 0.0, 0.4466], ["Ga", 0.1667, 0.3333, 0.4466], ["Ga", 0.3333, 0.6667, 0.4466], ["Ga", 0.3333, 0.1667, 0.4466], ["Ga", 0.5, 0.5, 0.4466], ["Ga", 0.6667, 0.8333, 0.4466], ["Ga", 0.5, 0.0, 0.4466], ["Ga", 0.6667, 0.3333, 0.4466], ["Ga", 0.8333, 0.6667, 0.4466], ["Ga", 0.8333, 0.1667, 0.4466], ["N", 0.1667, 0.6667, 0.4341], ["N", 0.3333, 1.0, 0.4341], ["N", 0.1667, 0.1667, 0.4341], ["N", 0.3333, 0.5, 0.4341], ["N", 0.5, 0.8333, 0.4341], ["N", 0.5, 0.3333, 0.4341], ["N", 0.6667, 0.6667, 0.4341], ["N", 0.8333, 1.0, 0.4341], ["N", 0.6667, 0.1667, 0.4341], ["N", 0.8333, 0.5, 0.4341], ["N", 0.0, 0.8333, 0.4341], ["N", 1.0, 0.3333, 0.4341], ["Ga", 0.1667, 0.6667, 0.3959], ["Ga", 0.3333, 1.0, 0.3959], ["Ga", 0.1667, 0.1667, 0.3959], ["Ga", 0.3333, 0.5, 0.3959], ["Ga", 0.5, 0.8333, 0.3959], ["Ga", 0.5, 0.3333, 0.3959], ["Ga", 0.6667, 0.6667, 0.3959], ["Ga", 0.8333, 1.0, 0.3959], ["Ga", 0.6667, 0.1667, 0.3959], ["Ga", 0.8333, 0.5, 0.3959], ["Ga", 0.0, 0.8333, 0.3959], ["Ga", 1.0, 0.3333, 0.3959], ["N", 0.0, 0.5, 0.3834], ["N", 0.1667, 0.8333, 0.3834], ["N", 0.0, 0.0, 0.3834], ["N", 0.1667, 0.3333, 0.3834], ["N", 0.3333, 0.6667, 0.3834], ["N", 0.3333, 0.1667, 0.3834], ["N", 0.5, 0.5, 0.3834], ["N", 0.6667, 0.8333, 0.3834], ["N", 0.5, 0.0, 0.3834], ["N", 0.6667, 0.3333, 0.3834], ["N", 0.8333, 0.6667, 0.3834], ["N", 0.8333, 0.1667, 0.3834], ["Ga", 0.0, 0.5, 0.3452], ["Ga", 0.1667, 0.8333, 0.3452], ["Ga", 0.0, 0.0, 0.3452], ["Ga", 0.1667, 0.3333, 0.3452], ["Ga", 0.3333, 0.6667, 0.3452], ["Ga", 0.3333, 0.1667, 0.3452], ["Ga", 0.5, 0.5, 0.3452], ["Ga", 0.6667, 0.8333, 0.3452], ["Ga", 0.5, 0.0, 0.3452], ["Ga", 0.6667, 0.3333, 0.3452], ["Ga", 0.8333, 0.6667, 0.3452], ["Ga", 0.8333, 0.1667, 0.3452], ["N", 0.1667, 0.6667, 0.3327], ["N", 0.3333, 1.0, 0.3327], ["N", 0.1667, 0.1667, 0.3327], ["N", 0.3333, 0.5, 0.3327], ["N", 0.5, 0.8333, 0.3327], ["N", 0.5, 0.3333, 0.3327], ["N", 0.6667, 0.6667, 0.3327], ["N", 0.8333, 1.0, 0.3327], ["N", 0.6667, 0.1667, 0.3327], ["N", 0.8333, 0.5, 0.3327], ["N", 0.0, 0.8333, 0.3327], ["N", 1.0, 0.3333, 0.3327], ["H", 0.3333, 1.0, 0.3127], ["H", 0.1667, 0.1667, 0.3127], ["H", 0.3333, 0.5, 0.3127], ["H", 0.5, 0.8333, 0.3127], ["H", 0.6667, 0.6667, 0.3127], ["H", 0.6667, 0.1667, 0.3127], ["H", 0.8333, 0.5, 0.3127], ["H", 0.0, 0.8333, 0.3127], ["H", 1.0, 0.3333, 0.3127], ["Ga", 0.0021, 0.5011, 0.0007], ["Ga", 0.1669, 0.8326, 0.0004], ["Ga", 0.0004, 0.0013, 0.9981], ["Ga", 0.1696, 0.332, 0.9998], ["Ga", 0.3373, 0.6695, 0.0008], ["Ga", 0.3286, 0.1614, 0.0013], ["Ga", 0.4959, 0.4999, 0.9996], ["Ga", 0.671, 0.839, 0.0004], ["Ga", 0.4991, 0.9988, 0.0021], ["Ga", 0.6614, 0.3351, 0.998], ["Ga", 0.8362, 0.6698, 0.9987], ["Ga", 0.8346, 0.1703, 0.0008], ["N", 0.1698, 0.6678, 0.0128], ["N", 0.3319, 0.9976, 0.0138], ["N", 0.1646, 0.1641, 0.0132], ["N", 0.3322, 0.5008, 0.0129], ["N", 0.5043, 0.8354, 0.0135], ["N", 0.496, 0.3327, 0.012], ["N", 0.6683, 0.6682, 0.0116], ["N", 0.8354, 0.0032, 0.0127], ["N", 0.6661, 0.1713, 0.0117], ["N", 0.8312, 0.4992, 0.0113], ["N", 0.0009, 0.8351, 0.012], ["N", 0.0034, 0.3353, 0.0123], ["Ga", 0.1675, 0.6672, 0.0508], ["Ga", 0.3326, 0.9995, 0.0513], ["Ga", 0.1658, 0.1659, 0.0507], ["Ga", 0.333, 0.4998, 0.0507], ["Ga", 0.5008, 0.8334, 0.0512], ["Ga", 0.4995, 0.3333, 0.0504], ["Ga", 0.6673, 0.667, 0.0501], ["Ga", 0.8341, 0.0002, 0.0506], ["Ga", 0.6668, 0.1681, 0.0504], ["Ga", 0.8325, 0.4999, 0.05], ["Ga", 0.0001, 0.8342, 0.0502], ["Ga", 0.0012, 0.3338, 0.0505], ["N", 0.0, 0.5, 0.0632], ["N", 0.1667, 0.8333, 0.0632], ["N", 0.0, 0.0, 0.0632], ["N", 0.1667, 0.3333, 0.0632], ["N", 0.3333, 0.6667, 0.0632], ["N", 0.3333, 0.1667, 0.0632], ["N", 0.5, 0.5, 0.0632], ["N", 0.6667, 0.8333, 0.0632], ["N", 0.5, 0.0, 0.0632], ["N", 0.6667, 0.3333, 0.0632], ["N", 0.8333, 0.6667, 0.0632], ["N", 0.8333, 0.1667, 0.0632], ["Ga", 0.0, 0.5, 0.1015], ["Ga", 0.1667, 0.8333, 0.1015], ["Ga", 0.0, 0.0, 0.1015], ["Ga", 0.1667, 0.3333, 0.1015], ["Ga", 0.3333, 0.6667, 0.1015], ["Ga", 0.3333, 0.1667, 0.1015], ["Ga", 0.5, 0.5, 0.1015], ["Ga", 0.6667, 0.8333, 0.1015], ["Ga", 0.5, 0.0, 0.1015], ["Ga", 0.6667, 0.3333, 0.1015], ["Ga", 0.8333, 0.6667, 0.1015], ["Ga", 0.8333, 0.1667, 0.1015], ["N", 0.1667, 0.6667, 0.114], ["N", 0.3333, 1.0, 0.114], ["N", 0.1667, 0.1667, 0.114], ["N", 0.3333, 0.5, 0.114], ["N", 0.5, 0.8333, 0.114], ["N", 0.5, 0.3333, 0.114], ["N", 0.6667, 0.6667, 0.114], ["N", 0.8333, 1.0, 0.114], ["N", 0.6667, 0.1667, 0.114], ["N", 0.8333, 0.5, 0.114], ["N", 0.0, 0.8333, 0.114], ["N", 1.0, 0.3333, 0.114], ["Ga", 0.1667, 0.6667, 0.1522], ["Ga", 0.3333, 1.0, 0.1522], ["Ga", 0.1667, 0.1667, 0.1522], ["Ga", 0.3333, 0.5, 0.1522], ["Ga", 0.5, 0.8333, 0.1522], ["Ga", 0.5, 0.3333, 0.1522], ["Ga", 0.6667, 0.6667, 0.1522], ["Ga", 0.8333, 1.0, 0.1522], ["Ga", 0.6667, 0.1667, 0.1522], ["Ga", 0.8333, 0.5, 0.1522], ["Ga", 0.0, 0.8333, 0.1522], ["Ga", 1.0, 0.3333, 0.1522], ["N", 0.0, 0.5, 0.1647], ["N", 0.1667, 0.8333, 0.1647], ["N", 0.0, 0.0, 0.1647], ["N", 0.1667, 0.3333, 0.1647], ["N", 0.3333, 0.6667, 0.1647], ["N", 0.3333, 0.1667, 0.1647], ["N", 0.5, 0.5, 0.1647], ["N", 0.6667, 0.8333, 0.1647], ["N", 0.5, 0.0, 0.1647], ["N", 0.6667, 0.3333, 0.1647], ["N", 0.8333, 0.6667, 0.1647], ["N", 0.8333, 0.1667, 0.1647], ["Ga", 0.0, 0.5, 0.2029], ["Ga", 0.1667, 0.8333, 0.2029], ["Ga", 0.0, 0.0, 0.2029], ["Ga", 0.1667, 0.3333, 0.2029], ["Ga", 0.3333, 0.6667, 0.2029], ["Ga", 0.3333, 0.1667, 0.2029], ["Ga", 0.5, 0.5, 0.2029], ["Ga", 0.6667, 0.8333, 0.2029], ["Ga", 0.5, 0.0, 0.2029], ["Ga", 0.6667, 0.3333, 0.2029], ["Ga", 0.8333, 0.6667, 0.2029], ["Ga", 0.8333, 0.1667, 0.2029], ["N", 0.1667, 0.6667, 0.2155], ["N", 0.3333, 1.0, 0.2155], ["N", 0.1667, 0.1667, 0.2155], ["N", 0.3333, 0.5, 0.2155], ["N", 0.5, 0.8333, 0.2155], ["N", 0.5, 0.3333, 0.2155], ["N", 0.6667, 0.6667, 0.2155], ["N", 0.8333, 1.0, 0.2155], ["N", 0.6667, 0.1667, 0.2155], ["N", 0.8333, 0.5, 0.2155], ["N", 0.0, 0.8333, 0.2155], ["N", 1.0, 0.3333, 0.2155], ["H", 0.3333, 1.0, 0.2354], ["H", 0.1667, 0.1667, 0.2354], ["H", 0.3333, 0.5, 0.2354], ["H", 0.5, 0.8333, 0.2354], ["H", 0.6667, 0.6667, 0.2354], ["H", 0.6667, 0.1667, 0.2354], ["H", 0.8333, 0.5, 0.2354], ["H", 0.0, 0.8333, 0.2354], ["H", 1.0, 0.3333, 0.2354], ["O", 0.351, 0.1425, 0.5844], ["Nb", 0.582, 0.3074, 0.6687], ["O", 0.1812, 0.7964, 0.7206], ["O", 0.6464, 0.2868, 0.5844], ["O", 0.8762, 0.6981, 0.8013], ["N", 0.7993, 0.3652, 0.8049], ["O", 0.8734, 0.1708, 0.5852], ["Nb", 0.3497, 0.0001, 0.9444], ["N", 0.1539, 0.4866, 0.6262], ["Nb", 0.9679, 0.781, 0.6051], ["N", 0.4924, 0.8216, 0.6764], ["N", 0.249, 0.8412, 0.9167], ["Nb", 0.1606, 0.1711, 0.9406], ["O", 0.238, 0.7919, 0.776], ["N", 0.9951, 0.0218, 0.9614], ["N", 0.7108, 0.4955, 0.6537], ["O", 0.0029, 0.2467, 0.7214], ["Nb", 0.5291, 0.6903, 0.9465], ["O", 0.1372, 0.8818, 0.8233], ["Nb", 0.0663, 0.7872, 0.7908], ["O", 0.489, 0.2359, 0.6342], ["O", 0.9705, 0.6445, 0.7553], ["O", 0.9745, 0.9678, 0.5838], ["B", 0.595, 0.0777, 0.7442], ["O", 0.4737, 0.1448, 0.871], ["Nb", 0.1858, 0.402, 0.7112], ["O", 0.6414, 0.4689, 0.8057], ["O", 0.6789, 0.8547, 0.9631], ["O", 0.487, 0.9818, 0.5817], ["O", 0.8773, 0.6868, 0.9633], ["N", 0.0162, 0.505, 0.5842], ["Nb", 0.8213, 0.5284, 0.822], ["O", 0.9949, 0.1826, 0.629], ["O", 0.1238, 0.9314, 0.7665], ["O", 0.6959, 0.1068, 0.7254], ["O", 0.4665, 0.9615, 0.7419], ["O", 0.9594, 0.6117, 0.6895], ["O", 0.167, 0.2396, 0.6838], ["O", 0.6965, 0.6513, 0.9322], ["O", 0.0426, 0.6235, 0.8174], ["O", 0.5298, 0.1065, 0.6753], ["Nb", 0.3592, 0.6727, 0.6578], ["Nb", 0.072, 0.6576, 0.9395], ["O", 0.4679, 0.981, 0.9667], ["O", 0.8256, 0.6669, 0.5835], ["O", 0.7844, 0.0962, 0.6772], ["Nb", 0.0982, 0.7394, 0.8497], ["N", 0.9142, 0.6168, 0.8608], ["B", 0.1885, 0.9187, 0.9024], ["O", 0.226, 0.6818, 0.865], ["O", 0.7116, 0.0165, 0.9148], ["O", 0.2713, 0.7574, 0.6371], ["O", 0.3868, 0.6886, 0.9657], ["O", 0.3106, 0.3842, 0.7332], ["Nb", 0.5318, 0.8594, 0.6046], ["Nb", 0.2752, 0.9132, 0.7476], ["O", 0.4644, 0.6688, 0.6273], ["O", 0.4435, 0.674, 0.913], ["Nb", 0.847, 0.2405, 0.7056], ["Nb", 0.498, 0.1531, 0.6034], ["O", 0.6244, 0.3467, 0.9621], ["Nb", 0.6067, 0.0037, 0.663], ["O", 0.1423, 0.8809, 0.8779], ["O", 0.6236, 0.4476, 0.9017], ["O", 0.9146, 0.8875, 0.6286], ["N", 0.8968, 0.6153, 0.9204], ["O", 0.3014, 0.1135, 0.9658], ["N", 0.1365, 0.8115, 0.587], ["Nb", 0.6296, 0.31, 0.7872], ["O", 0.6933, 0.4003, 0.8532], ["Nb", 0.8765, 0.507, 0.6579], ["O", 0.1745, 0.3593, 0.5836], ["O", 0.022, 0.5265, 0.9652], ["O", 0.1779, 0.8219, 0.964], ["N", 0.3406, 0.6867, 0.5865], ["O", 0.4713, 0.901, 0.8869], ["O", 0.1548, 0.5364, 0.7268], ["N", 0.6797, 0.8776, 0.5849], ["O", 0.1514, 0.5813, 0.9174], ["Nb", 0.4299, 0.3031, 0.7313], ["O", 0.1916, 0.0188, 0.9187], ["O", 0.5009, 0.1064, 0.9211], ["O", 0.532, 0.017, 0.6267], ["O", 0.4692, 0.4943, 0.5834], ["O", 0.8386, 0.1772, 0.9649], ["Nb", 0.1732, 0.6667, 0.6052], ["N", 0.2807, 0.5082, 0.6788], ["Nb", 0.8633, 0.0621, 0.9423], ["Nb", 0.1358, 0.3221, 0.6565], ["O", 0.3373, 0.115, 0.7378], ["O", 0.7721, 0.3062, 0.8974], ["O", 0.0139, 0.3602, 0.6772], ["O", 0.8751, 0.4007, 0.7248], ["O", 0.5026, 0.173, 0.8116], ["Nb", 0.5465, 0.4144, 0.9379], ["N", 0.4959, 0.518, 0.9627], ["O", 0.8616, 0.362, 0.6301], ["O", 0.6247, 0.1694, 0.7637], ["O", 0.5718, 0.3812, 0.7551], ["N", 0.018, 0.1743, 0.9215], ["Nb", 0.8666, 0.007, 0.6108], ["O", 0.6866, 0.1182, 0.8587], ["O", 0.7658, 0.3319, 0.6795], ["N", 0.4971, 0.3377, 0.6968], ["O", 0.1967, 0.3105, 0.9653], ["O", 0.3046, 0.3656, 0.6332], ["B", 0.8198, 0.6565, 0.9389], ["Nb", 0.9818, 0.3536, 0.6064], ["Nb", 0.3152, 0.7263, 0.8974], ["O", 0.6996, 0.9443, 0.6317], ["Nb", 0.0153, 0.5962, 0.725], ["O", 0.9897, 0.6605, 0.6288], ["Nb", 0.6179, 0.0839, 0.8953], ["Nb", 0.332, 0.4839, 0.6057], ["O", 0.3689, 0.2963, 0.9277], ["Nb", 0.7931, 0.478, 0.8901], ["Nb", 0.5924, 0.2066, 0.8449]]}, "definitions": "The barrier for holes is the channel's valence edge less the insulator's, and that for electrons is the insulator's conduction edge less the channel's. By our own rule, the glass's valence edge passes over one filled level for every 20 anions, which in oxides usually puts it 0.2 to 0.7 eV under the highest, and with nitrogen can put it further. Its conduction edge passes over up to as many empty levels that are spread over fewer than ten atoms.", "run_times": ["r²SCAN and HSE06 on the channel's crystal (4 atoms): 11 s on 16 vCPUs (Intel Xeon).", "melt, quench and vibrations of the glass with PET-MAD, 6 runs (102 atoms): 1,749 to 2,222 s each on 4 vCPUs (AMD EPYC).", "r²SCAN relaxation of the glass in the DFT code, 6 runs (102 atoms): 201 to 1,009 s each on 16 vCPUs (Intel Xeon).", "levels of the glass in the DFT code, once with HSE06 and twice with dielectric-dependent PBE0, 6 runs (102 atoms): 433 to 757 s each on 16 vCPUs (Intel Xeon).", "melt and quench of the insulator on the channel with PET-MAD, 10 runs (285 atoms): 523 to 1,616 s each on 16 vCPUs (AMD EPYC, Intel Xeon).", "r²SCAN relaxation of the stack in the DFT code, 10 runs (375 atoms): 685 to 2,504 s each on 16 vCPUs (Intel Xeon)."]}